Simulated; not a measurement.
{"fragment": "cyclo[CH2CH2CH2CH2CHCH]", "formula": "C6H10", "face": "Ir(211)", "about": "Part of a network of reactions for the thermal atomic layer deposition of Ir on itself. The slab was cut from the crystal at rev-vdW-DF2's lattice (a = 3.859 Å), and is 8.5 Å thick, with its lowest 50% of atoms held. It has (111) terraces three atoms wide, between (100) steps. In rev-vdW-DF2's tests of this slab with Cl, CO and an adatom, a finer k-mesh than the energies' moved an energy of adsorption by up to 0.008 eV (0.4%), a wider cell (where the site was the same) by 0.009 eV (0.5%), and more held layers by 0.02 eV (1.2%), where the percentages are of those energies' mean size.", "method": "Plane-wave PAW DFT. rev-vdW-DF2 made the structures and vibrations, from starts that learned potentials proposed, and r²SCAN+rVV10, optB88-vdW and RPBE are single points on those structures. optB88-vdW is close kin to rev-vdW-DF2, so their agreement shows little, and RPBE has no dispersion, so it binds large fragments too weakly. A star marks what is adsorbed. Each fragment is alone in its cell on a clean face, where a film that grows is crowded and rough. Energies are electronic, with no zero-point energy unless they say so. The slab is Ir72, with its lowest 36 atoms held, in a cell of 1.09 nm² by 27.5 Å, with a dipole correction. Its k-mesh is 2×2 shifted for structures and 3×3 shifted for energies, which are extrapolated from a Gaussian smearing of 0.2 eV. Each energy had a search for lower electronic states. rev-vdW-DF2's also tested for a magnet, and the other methods have spin only where it found one. Free molecules and solids were relaxed in rev-vdW-DF2 too, in cells and meshes of their own, and each method has one cutoff for them and the slab. Atoms count as bonded within 1.22 times the sum of their covalent radii plus 0.1 Å, and hollows of different stacking aren't told apart. Wavenumbers are with the slab held still, so by the reduced mass the stretch of a bond to one of its atoms is too low, by up to about half where that atom is much the lighter.", "search": "The learned potential PET-MAD relaxed 112 starts, which were made by docking it at random sites. It then tried 96 changes to the lowest. Another learned potential relaxed 144 more starts. DFT relaxed 5 of the proposed structures.", "known_errors": ["Against 9 binding energies of H, O and small molecules on Ru, Rh and Ir, derived from measurements, the mean absolute error was 0.33 eV (29% of the mean size) in rev-vdW-DF2, 0.49 (43%) in r²SCAN+rVV10, 0.33 (29%) in optB88-vdW and 0.29 (25%) in RPBE. In rev-vdW-DF2, all of them were too strong. RPBE's error is mostly that of NH₃ and two alkanes, which it binds too weakly or not at all. In rev-vdW-DF2, 7 differences between them of over 0.2 eV (0.61 on average) were 25% off, and 100% had the right sign. So rev-vdW-DF2 missed our pass mark (0.2 eV and 25%, with differences under 50% off and 85% right in sign). Trends between faces are barely tested. No measured case had a halogen, a precursor or a large ligand, or was on Mo or a compound.", "A random 75 early fragments were searched again, about three times as hard and from another seed. In rev-vdW-DF2 that found a state over 0.1 eV lower (3% of a mean formation energy) in 6 of them, by at most 0.8 eV. The larger ones among them had had about 50 to 65 starts on PET-MAD, where later ones have 112."], "first_starts_that_became_something_else_on_PET-MAD": {"cyclo[CCH2CH2CH2CH2CH]* + H*": 1}, "adsorption_energy_eV": {"reaction": "cyclo[CH2CH2CH2CH2CHCH](g) → cyclo[CH2CH2CH2CH2CHCH]*", "rev-vdW-DF2": -2.09, "r²SCAN+rVV10": -2.48, "optB88-vdW": -2.04, "RPBE": -0.85, "range": "1.63 eV, 87% of their mean size (0.44 eV without RPBE)", "signs": "agree"}, "formation_energy_eV": {"reaction": "6 CH4(g) → cyclo[CH2CH2CH2CH2CHCH]* + 7 H2(g)", "rev-vdW-DF2": 3.14, "r²SCAN+rVV10": 3.43, "optB88-vdW": 3.17, "RPBE": 5.17, "range": "2.03 eV, 54% of their mean size (0.29 eV without RPBE)", "signs": "agree"}, "desorption": {"about": "Whole, by detailed balance with an ideal gas, assuming that every collision sticks with no barrier, on 15 sites a nm². It may react sooner. The adsorbate's atoms vibrate harmonically on a rigid slab, with imaginary modes and those under 50 cm⁻¹ raised to that, which understates the entropy of what is loosely bound.", "°C": [200, 300, 400], "rev-vdW-DF2_zero_point_change_on_adsorbing_eV": -0.03, "free_energy_of_adsorption_at_10_Pa_eV": {"rev-vdW-DF2": [-0.82, -0.55, -0.28], "r²SCAN+rVV10": [-1.21, -0.94, -0.67], "optB88-vdW": [-0.76, -0.5, -0.23], "RPBE": [0.43, 0.69, 0.96]}, "log10_rate_constant_per_s": {"rev-vdW-DF2": [-4.7, -0.9, 1.8], "r²SCAN+rVV10": [-8.9, -4.3, -1.2], "optB88-vdW": [-4.2, -0.4, 2.1], "RPBE": [8.5, 10.0, 11.0], "range": [17.4, 14.3, 12.2], "range_without_RPBE": [4.7, 3.9, 3.3]}}, "in_rev-vdW-DF2": {"bonded": "C to 2 Ir; H to 1 Ir; C to 1 Ir", "bonds_to_the_slab_Å": {"C1–Ir(s)": [2.21, 2.34], "H2–Ir(s)": [1.91], "C3–Ir(s)": [2.13]}, "own_bonds_Å": {"C1–H2": 1.17, "C1–C3": 1.45, "C3–C5": 1.51, "C5–C8": 1.53, "C8–C11": 1.53, "C1–C14": 1.52, "C11–C14": 1.53}, "bader_charge_e": -0.04, "bader_charges_e": {"C1": -0.2, "C3": -0.09, "C5": 0.05, "C8": 0.04, "C11": 0.05, "C14": 0.04}, "work_function_eV": {"clean": 5.53, "with_it": 4.71}, "d_band_centre_of_the_bonded_atoms_when_clean_eV": -1.9, "largest_move_of_a_slab_atom_Å": 0.09, "wavenumbers_cm-1": "45 61 96 113 193 209 320 358 434 442 496 634 778 784 843 855 868 901 958 988 1028 1045 1066 1119 1135 1167 1221 1233 1251 1301 1310 1315 1328 1356 1404 1409 1431 1439 2194 2878 2878 2898 2908 2921 2957 2972 2975 3010", "poses_and_their_eV_above_it_on_the_structures_mesh": [["C to 2 Ir; H to 1 Ir; C to 1 Ir", 0.0], ["C to 1 Ir (×2); H to 1 Ir", 0.01], ["C to 1 Ir (×2)", 0.01], ["C to 2 Ir; H to 1 Ir; C to 1 Ir", 0.02], ["C to 1 Ir (×2); H to 1 Ir", 0.04]], "structure_Å": "C1 0.00 0.00 1.79; H2 -1.15 0.18 1.90; C3 0.32 -1.37 2.17; H4 -0.53 -2.05 2.29; C5 1.50 -1.65 3.07; H6 1.11 -1.79 4.10; H7 1.96 -2.61 2.78; C8 2.53 -0.52 3.08; H9 3.31 -0.73 3.83; H10 3.04 -0.46 2.10; C11 1.83 0.81 3.37; H12 2.56 1.62 3.48; H13 1.29 0.73 4.34; C14 0.85 1.18 2.25; H15 0.18 1.99 2.57; H16 1.41 1.58 1.40; Ir(s) 0.70 -1.21 0.08; Ir(s) -1.46 0.54 0.04"}, "run_times": ["a search for a fragment's poses with the learned potential PET-MAD (88 atoms): 484 s on 16 vCPUs (AMD EPYC).", "relaxations with a learned potential, and not DFT (88 atoms): 20 s on one shared H100.", "rev-vdW-DF2 relaxation of a slab, 6 runs (72 to 88 atoms): 37 to 458 s each on 16 vCPUs (AMD EPYC, Intel Xeon).", "rev-vdW-DF2 single point on a slab, with a search for lower electronic states, 4 runs (72 to 88 atoms): 43 to 546 s each on 16 vCPUs (AMD EPYC).", "r²SCAN+rVV10 single point on a slab, with a search for lower electronic states, 2 runs (72 to 88 atoms): 232 to 302 s each on 16 vCPUs (AMD EPYC).", "optB88-vdW single point on a slab, with a search for lower electronic states, 2 runs (72 to 88 atoms): 76 to 279 s each on 16 vCPUs (AMD EPYC, Intel Xeon).", "RPBE single point on a slab, with a search for lower electronic states, 2 runs (72 to 88 atoms): 53 to 117 s each on 16 vCPUs (AMD EPYC, Intel Xeon).", "rev-vdW-DF2 force constants of an adsorbate by finite differences in the DFT code, 3 runs (88 atoms): 571 to 1,310 s each on 16 vCPUs (AMD EPYC, Intel Xeon)."]}